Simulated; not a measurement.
{"formula": "BiTeI", "space_group": "P2_1/m", "property": "self-trapping of a carrier as a small polaron", "of": {"carrier": "electron"}, "method": {"name": "r²SCAN+rVV10 supercell at one k-point, searched from several distortions in PBEsol, with the carrier's self-interaction avoided by taking its energy from an orbital of the distorted, neutral cell and its forces from a run with a twentieth of it, and corrected for the cell's size", "program": "VASP 6.6.1, with our DFT code for the permittivities, and pydefect 0.10.1 for the correction", "known_error": "In 34 cases in oxides and halides, of which only three were free holes, it agreed with measurement on whether a carrier traps itself."}, "notes": ["A starting distortion around a single atom was calculated for Bi, and for no other element.", "The values leave out spin–orbit coupling.", "The remaining notes are on the crystal's structure and ground state.", "Without spin–orbit coupling, the gap in r²SCAN+rVV10 of a compound of Pb, Bi or Po can be far wider than the real one, as it is in PbTe and Bi₂Te₃.", "With spin–orbit coupling a gap in r²SCAN+rVV10 is usually too narrow, so it needn't be nearer the real one than the gap without."], "values": {"trapping_energy_eV": 0.0}, "structure": {"cell": {"a": 6.97, "b": 4.36, "c": 7.677, "beta": 90.81}, "sites": [["Bi", "2e", 0.0129, 0.25, 0.2288], ["Te", "2e", 0.7359, 0.25, 0.9208], ["I", "2e", 0.273, 0.25, 0.5887]], "relaxed_in": "r²SCAN+rVV10", "starting_structure": "a calculated one from the Alexandria database"}, "ground_state": {"method": "r²SCAN+rVV10", "program": "our DFT code", "energy_above_hull_meV_per_atom": 10, "magnetic_order": "none"}, "notes_on_the_results": {"notes": ["The supercell has 48 atoms, and its images lie 13.5 Å apart. In that cell, at one mean-value k-point, away from Γ, VASP relaxed three starting distortions with PBEsol, and then with r²SCAN+rVV10 the lowest that stayed localised and the likeliest that didn't. In r²SCAN+rVV10, at that k-point, the undistorted cell's lowest empty orbital is 71% on Bi, 21% on I and 8% on Te, counting only what lies within spheres about the atoms, which would miss much of it if it is s-like.", "No self-trapped electron was found. Held on a pair of Bi that were 4.36 Å apart, it costs 0.35 eV more than a free electron at the conduction-band bottom, and is on the verge of spreading out. So the trapping energy is given as 0. A large polaron, wider than the cell, isn't ruled out.", "The remaining notes are on the crystal's structure and ground state.", "The crystal lies 10 meV per atom above another structure of this formula, one from the Materials Project in space group P3m1."]}, "run_times": {"this_property": ["Our DFT code, r²SCAN single point, 2 runs (6 atoms): 10 s (48 k-points) and 14 s (168 k-points) on 4 vCPUs (Intel Xeon).", "Our DFT code, r²SCAN single point with band energies, 3 runs (6 atoms, 48 k-points): from 14 s (bands at 36 k-points) to 26 s (bands at 95 k-points) on 4 vCPUs (Intel Xeon), summing to 54 s.", "Our DFT code, r²SCAN DFPT Γ-point phonons, permittivity and Born charges with their ground state (6 atoms, 72 k-points, 270-point k-mesh for the density and further k-points of its own for the field's response): 55 s on 16 vCPUs (AMD EPYC).", "pydefect, finite-size charge corrections, 2 runs: 5 to 6 s each on 4 vCPUs (AMD EPYC)."]}}